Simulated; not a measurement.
{"formula": "BaFe4Sb12", "space_group": "Im-3", "property": "phonon spectrum", "method": {"name": "harmonic phonons by finite displacements in r²SCAN", "program": "Our DFT code for the forces and phonopy 4.13 for the dynamical matrices, with our own scripts for the force constants, their interpolation and the sums", "known_error": "In our tests of r²SCAN, 11 of 136 crystals with a measured structure had an imaginary mode, and in 7 crystals whose lowest mode was at 20i to 73i cm⁻¹, VASP's lay within 9 cm⁻¹ of it. Those tests had phonopy's usual interpolation, and not this one, which hasn't been tested against measurement. It's least sure for the softest sound waves, which it can make too stiff or too soft, above all in layers, chains or molecules."}, "notes": ["The force constants are from frozen waves at 3 distinct wavevectors, on a superlattice that is at least 16 Å across.", "The electrons are smeared by 0.15 eV, which weakens any anomaly that comes from the Fermi surface.", "The zone's boundary is listed only where a wave doubles the cell.", "The k-points can move a metal's low modes far: in our tests a denser mesh raised one by half in one metal, and made a large imaginary one real in another.", "The spectrum is that of this magnetic state, and weak moments that the real metal lacks could hide an instability.", "A negative frequency is an imaginary one.", "The values leave out spin–orbit coupling.", "The remaining notes are on the crystal's structure and ground state.", "r²SCAN puts the magnetic metals Cr, Fe and Co too low in energy beside many of their compounds, so one that has been made can seem unstable, most of all where that element is among its competing phases.", "r²SCAN can give a metal moments that are too large, or that the real one lacks, and can choose the wrong order."], "caution": "Some of these results are doubtful; see the notes after them.", "values": {"has_imaginary_modes": true, "most_imaginary_frequency_cm-1": -31, "most_imaginary_at": "Γ", "highest_frequency_cm-1": 253, "optical_frequencies_at_gamma_cm-1": [-31, -31, -31, 74, 74, 74, 94, 94, 94, 99, 99, 99, 105, 116, 116, 116, 120, 120, 120, 123, 123, 133, 133, 133, 137, 137, 145, 148, 148, 148, 150, 150, 150, 155, 155, 157, 224, 226, 226, 226, 239, 239, 241, 241, 241, 252, 252, 252], "frequencies_at_zone_boundary_cm-1": {"N": [-24, 62, 62, 63, 65, 69, 72, 77, 82, 83, 87, 87, 92, 94, 101, 106, 108, 108, 108, 111, 116, 116, 119, 126, 130, 134, 134, 138, 142, 146, 147, 147, 149, 150, 151, 152, 153, 157, 160, 223, 227, 228, 231, 238, 239, 239, 242, 244, 248, 248, 249], "H": [53, 53, 53, 65, 65, 65, 78, 78, 78, 80, 80, 80, 88, 88, 88, 116, 116, 116, 118, 118, 118, 118, 130, 130, 130, 133, 138, 138, 138, 138, 141, 141, 141, 146, 146, 156, 159, 159, 159, 224, 224, 224, 238, 238, 238, 242, 249, 249, 249, 253, 253]}, "dispersion_cm-1": {"(ζ, 0, 0)": {"ζ = 0": [-31, -31, -31, 0, 0, 0, 74, 74, 74, 94, 94, 94, 99, 99, 99, 105, 116, 116, 116, 120, 120, 120, 123, 123, 133, 133, 133, 137, 137, 145, 148, 148, 148, 150, 150, 150, 155, 155, 157, 225, 226, 226, 226, 239, 239, 241, 241, 241, 252, 252, 252], "ζ = 1/2*": [36, 39, 53, 55, 60, 64, 76, 77, 78, 82, 89, 90, 90, 94, 98, 99, 109, 112, 113, 117, 119, 119, 121, 127, 130, 135, 137, 138, 138, 141, 145, 148, 148, 148, 150, 154, 154, 158, 158, 224, 225, 226, 235, 237, 238, 239, 244, 245, 249, 249, 252], "ζ = 1": [53, 53, 53, 65, 65, 65, 78, 78, 78, 80, 80, 80, 88, 88, 88, 116, 116, 116, 118, 118, 118, 118, 130, 130, 130, 133, 138, 138, 138, 138, 141, 141, 141, 146, 146, 156, 159, 159, 159, 224, 224, 224, 238, 238, 238, 242, 249, 249, 249, 253, 253]}, "(ζ, ζ, 0)": {"ζ = 0": [-31, -31, -31, 0, 0, 0, 74, 74, 74, 94, 94, 94, 99, 99, 99, 105, 116, 116, 116, 120, 120, 120, 123, 123, 133, 133, 133, 137, 137, 145, 148, 148, 148, 150, 150, 150, 155, 155, 157, 225, 226, 226, 226, 239, 239, 241, 241, 241, 252, 252, 252], "ζ = 1/4*": [-22, 36, 39, 40, 46, 53, 74, 78, 80, 86, 91, 92, 93, 97, 97, 108, 109, 112, 112, 115, 118, 119, 125, 126, 127, 131, 136, 138, 140, 144, 146, 149, 149, 151, 152, 154, 154, 154, 157, 224, 227, 228, 229, 239, 240, 240, 241, 242, 250, 250, 251], "ζ = 1/2": [-24, 62, 62, 63, 65, 69, 72, 77, 82, 83, 87, 87, 92, 94, 101, 106, 108, 108, 108, 111, 116, 116, 119, 126, 130, 134, 134, 138, 142, 146, 147, 147, 149, 150, 151, 152, 153, 157, 160, 223, 227, 228, 231, 238, 239, 239, 242, 244, 248, 248, 249]}, "(ζ, ζ, ζ)": {"ζ = 0": [-31, -31, -31, 0, 0, 0, 74, 74, 74, 94, 94, 94, 99, 99, 99, 105, 116, 116, 116, 120, 120, 120, 123, 123, 133, 133, 133, 137, 137, 145, 148, 148, 148, 150, 150, 150, 155, 155, 157, 225, 226, 226, 226, 239, 239, 241, 241, 241, 252, 252, 252], "ζ = 1/2*": [19, 69, 69, 69, 72, 72, 72, 76, 76, 84, 84, 84, 95, 95, 95, 104, 104, 104, 108, 115, 115, 115, 119, 119, 131, 131, 131, 145, 147, 147, 147, 147, 147, 147, 154, 154, 156, 156, 156, 225, 225, 225, 232, 239, 239, 239, 245, 245, 245, 246, 246], "ζ = 1": [53, 53, 53, 65, 65, 65, 78, 78, 78, 80, 80, 80, 88, 88, 88, 116, 116, 116, 118, 118, 118, 118, 130, 130, 130, 133, 138, 138, 138, 138, 141, 141, 141, 146, 146, 156, 159, 159, 159, 224, 224, 224, 238, 238, 238, 242, 249, 249, 249, 253, 253]}}, "density_of_states": {"bin_width_cm-1": 20, "percent_of_modes": [1, 1, 4, 11, 13, 14, 12, 22, 0, 0, 0, 13, 10], "percent_imaginary": 0.7}, "mean_frequency_cm-1": null, "zero_point_energy_meV_per_atom": null, "vibrational_entropy_J_per_K_mol_atoms": null, "isochoric_heat_capacity_J_per_K_mol_atoms": null}, "structure": {"cell": {"a": 9.254}, "sites": [["Ba", "2a", 0, 0, 0], ["Fe", "8c", 0.25, 0.25, 0.25], ["Sb", "24g", 0, 0.1615, 0.3399]], "relaxed_in": "r²SCAN", "starting_structure": "a calculated one from the Materials Project"}, "ground_state": {"method": "r²SCAN", "program": "our DFT code", "energy_above_hull_meV_per_atom": 49, "magnetic_order": "antiferromagnetic"}, "notes_on_the_results": {"notes": ["For the interpolation, each force constant is shared among its pair's periodic images, with weights that fall as the seventh power of their distance, and the shares are then adjusted to meet Born and Huang's conditions of rotational invariance and zero stress. That leaves the modes at the superlattice's own wavevectors as they were calculated.", "The imaginary modes weren't calculated again with more k-points, although too few can make one where the bands are steep.", "There are imaginary modes at 2 of the 3 wavevectors that were calculated. The lowest calculated mode is 31i cm⁻¹ at Γ. It has 100% of its kinetic energy on Sb. Sb moves furthest. So in r²SCAN the crystal would distort at 0 K, but that functional can invent such a mode in a magnetic metal. In our test it gave a stable ferromagnet (hcp Co) a mode of about 250i cm⁻¹ in two codes, where PBEsol has a real one at 266 cm⁻¹.", "The sums over the modes don't count as values, since they need every mode to be real. With every imaginary mode, which is 0.7% of all, taken as a real one of the same size, the sums over the zone give a mean frequency of 140 cm⁻¹, a zero-point energy of 26.1 meV per atom, and at 298 K an entropy of 38.2 and a heat capacity of 23.9 J/(K·mol of atoms). The lowest gap in the spectrum runs from 160 to 223 cm⁻¹.", "The forces are those of its calculated antiferromagnetic order at 0 K.", "The dispersion's lines are in the reciprocal axes of the conventional cell, and run from Γ up to the wave that doubles the primitive cell. A point with * is interpolated, which is least sure for the lowest branches, and can make a real mode imaginary, or an imaginary one real."]}, "run_times": {"this_property": ["Our DFT code, r²SCAN single point, 25 runs (spin-polarised): from 46 s (34 atoms, 4×4×4 k-mesh) to 20 min (68 atoms, 32 k-points) on 16 vCPUs, summing to 3.5 h.", "phonopy, phonon spectrum and thermal properties from given force constants (17 atoms): 2 s on 4 vCPUs (AMD EPYC).", "phonopy, phonon spectrum and thermal properties from given force constants (17 atoms): 1 s on 1 vCPU (Intel Xeon).", "phonopy, phonon density of states from given force constants (17 atoms): 1 s on 1 vCPU (Intel Xeon).", "phonopy, phonon dispersion from given force constants (17 atoms): 1 s on 1 vCPU (Intel Xeon).", "Together these used 56 vCPU-hours."]}}